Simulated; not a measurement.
{"formula": "Ba2Au4InGa3", "space_group": "P-4m2", "property": "orbital make-up of the electronic states", "method": {"name": "r²SCAN, with Löwdin's projections of the states", "program": "our DFT code", "known_error": "In our tests on 61 crystals, our DFT code and VASP agreed within 0.05 eV on a centre and 1 point on a share nine times in ten, but another choice of orbitals often changes a share by 10 to 60% of itself, and typically moves a centre by 0.1 eV, or by 0.3 for an early metal's d and 0.7 for a metal's p."}, "notes": ["Our DFT code projects the states on free atoms' orbitals, made orthogonal by Löwdin's method, and our own script averages over energy, so counts and shares are approximate.", "A shell's centre is the mean energy of the middle 80% of its filled states, over all its element's atoms, and its marks are the means around their 10% and 90% points. Its count includes its share of the bonds, so a formally empty shell has one too.", "Energies are from the Fermi level, and states are counted down to −12 eV, or −17 for Ba 5p, In 5s, In 5p, Ga 4s and Ga 4p. A shell may have gaps between its marks, so its centre is a mean and needn't be a level. Weight in a distant band can pull a mark far out, and the centre too.", "Densities of states are of both spins, and are converged to about 5%, except beside narrow peaks and in dips. Those at the Fermi level are averaged over about 0.1 eV, so beside a steep edge they take in its tail.", "The rest of the states lies in shells that aren't named, such as most elements' outer s, or in no orbital, as between the atoms. Most metals' empty p shells aren't projected on, so their neighbours' counts and shares take in part of that weight.", "The empty d shell of Ba is projected on for the shares, and not for the counts.", "The d shell of Ba is wide enough to take in part of the neighbours' states, so its weight at the Fermi level can be too high.", "These states are calculated without spin–orbit coupling, which would split Au 5d, Ba 5p and In 5p."], "values": {"filled_shells": {"Ba 5p": {"electrons_per_atom": 6.0, "centre_eV": -13.62, "lower_mark_eV": -13.7, "upper_mark_eV": -12.8}, "Au 5d": {"electrons_per_atom": 9.6, "centre_eV": -4.85, "lower_mark_eV": -5.8, "upper_mark_eV": -3.9}, "In 5s": {"electrons_per_atom": 1.4, "centre_eV": -5.37, "lower_mark_eV": -8.2, "upper_mark_eV": -1.6}, "In 5p": {"electrons_per_atom": 2.3, "centre_eV": -2.86, "lower_mark_eV": -7.8, "upper_mark_eV": -0.2}, "Ga 4s": {"electrons_per_atom": 1.5, "centre_eV": -6.09, "lower_mark_eV": -8.4, "upper_mark_eV": -1.5}, "Ga 4p": {"electrons_per_atom": 2.5, "centre_eV": -2.86, "lower_mark_eV": -6.8, "upper_mark_eV": -0.3}}, "states_at_the_fermi_level_per_eV_per_atom": 0.56, "mean_states_per_eV_per_atom_in_ranges_from_the_fermi_level": {"−1.5 to 0 eV": 0.42, "−0.3 to 0 eV": 0.55, "0 to 0.3 eV": 0.51, "0 to 1.5 eV": 0.43}, "shares_at_the_fermi_level_percent": {"Ga 4p": 42, "Ba 5d": 26, "In 5p": 11, "Au 5d": 8, "Ga 4s": 3, "In 5s": 1, "the rest": 10}, "states_at_the_fermi_level_per_eV_per_atom_of_its_element": {"Ba 5d": 0.71, "Au 5d": 0.1, "In 5s": 0.046, "In 5p": 0.59, "Ga 4s": 0.058, "Ga 4p": 0.79}}, "structure": {"cell": {"a": 4.742, "c": 10.523}, "sites": [["Ba", "2g", 0, 0.5, 0.244], ["Au", "1a", 0, 0, 0], ["Au", "1b", 0.5, 0.5, 0], ["Au", "2g", 0, 0.5, 0.6378], ["In", "1c", 0.5, 0.5, 0.5], ["Ga", "1d", 0, 0, 0.5], ["Ga", "2g", 0, 0.5, 0.8863]], "relaxed_in": "r²SCAN", "starting_structure": "a calculated one from the Alexandria database"}, "ground_state": {"method": "r²SCAN", "program": "our DFT code", "energy_above_hull_meV_per_atom": 6, "magnetic_order": "none"}, "notes_on_the_results": {"notes": ["Within 1.5 eV of the Fermi level the density of states, per eV and atom and averaged over about 0.1 eV, is highest (0.57) at −0.05 eV. Within 1.5 eV of the Fermi level it is lowest (0.32) at the lower end of that range."]}, "run_times": {"this_property": ["Our DFT code, r²SCAN single point with density of states, 2 runs (10 atoms, 256 k-points, 1,372-point k-mesh for the density of states): 31 to 38 s each on 16 vCPUs (AMD EPYC).", "Of these, the runs added for the analysis of the shells (methods run: r²SCAN) used 10 vCPU-minutes.", "Of these, the runs added for the analysis of the Fermi level (methods run: r²SCAN) used 8.3 vCPU-minutes.", "A calculation may also rest on runs that weren't added for it."]}}